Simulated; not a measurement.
{"molecule": "AlH2(NCO)", "what": "The cross section and rate for the ionisation of dihydrido(isocyanato)aluminium by electrons, with its polarisability, in the gas", "formula": "CH2AlNO", "ligands": {"NCO": "isocyanato"}, "about": "Each species is calculated as one molecule in vacuum, in its lowest form found. Molecules are chosen to fill series, and some have never been made.", "series": ["The ions of MH2(NCO), in the gas", "The ions of Al(NCO)X2, in the gas", "The ions of AlH2X, in the gas", "The ions of AlHₙ(NCO), in the gas", "The ions of AlH₃₋ₙ(NCO)ₙ, in the gas"], "method": {"structure": "The lowest form found of the neutral, a singlet, from starts that the learned potential OrbMol-v2 proposed. It was relaxed in ωB97X-D3(BJ), in PySCF.", "cross_section": "The binary-encounter-Bethe (BEB) model of Kim and Rudd (Phys. Rev. A 50, 3954), a formula with no fitted constant, on the binding and kinetic energies of Hartree–Fock orbitals from PySCF 2.15.1. Those are in def2-TZVP. The level with the largest share (96%) of the orbital that ωB97X-D3(BJ)'s ion lacks is moved to ωB97M-V's vertical ionisation energy, as is any that lies above that, and the others keep Hartree–Fock's energies, which are often too deep. The rates depend strongly on those levels, so they're rougher than the peak. It's the total over all the ions that a collision gives, but leaves out excitation followed by autoionisation. Orbitals of like energies are listed together. Atoms beyond Ne have that basis uncontracted, and SBKJC core potentials, after Huo and Kim (Chem. Phys. Lett. 319, 576). Ionisation from those cores is left out.", "on_G₀W₀'s_levels": "The same sum, on ωB97X-D3(BJ)'s orbitals in that basis, with their binding energies from PySCF's G₀W₀ (density-fitted, by analytic continuation), and with no level moved. Each estimates a band of the photoelectron spectrum, without spin–orbit coupling, though beyond about 20 eV a real band often breaks up into satellites. Levels that DFT puts deeper than 40 eV only keep DFT's energies, and are marked so. A level's make-up is Löwdin's, in the free atoms' orbitals.", "dipole_and_polarisability": "ωB97M-V without its VV10 term, in PySCF, with all electrons in x2c-TZVPPall and diffuse functions. The polarisability is the electronic part alone, from the dipole in small static fields."}, "checks_against_measurements": ["On 13 measured peak cross sections of main-group molecules (etchants, CO2 and halides of Si, Ga, Ge and Sn), BEB on Hartree–Fock's levels is off by a mean of 1.54 Å² (20.6%), and it misses the limits that were set beforehand (20% in values, 50% in their differences, and 85% of those with the right sign). Its mean signed error is -9.8%, and its largest is 3.71 Å². Its differences between related molecules are 38% off, and 10 of the 11 that are clearly not zero have the right sign. On those 13, BEB on G₀W₀'s levels is off by 22.7%, and misses the limits too. On 7 more (alcohols, oxides of nitrogen and C2H2), which are too few to judge, the two are off by 12.5% and 20.6%, or 16.1% and 19.5% with a rough value for SiMe4.", "The rates, and the cross sections away from the peak, aren't checked.", "On 240 measured photoelectron bands up to 20 eV, of 50 small closed-shell molecules with no metal (matched in order), G₀W₀ is off by a mean of 0.24 eV (1.6%) and at most 1.0 eV, which passes the limit of 3% that was set beforehand. On 58 measured first bands of closed shells, many with heavy atoms, G₀W₀ is off by a mean of 0.15 eV (1.3%) and at most 0.5 eV, which passes the limit of 3% that was set beforehand. Radicals' aren't checked.", "On 16 measured polarisabilities (of hydrides, halides, three metallocenes and OsO4), ωB97M-V is off by a mean of 0.31 Å³ (3.6%), which passes the limit of 6% that was set beforehand, as do its trends. It had no case like this one, so this counts as unchecked."], "vertical_ionisation_energy_eV": {"ωB97M-V": 10.75, "PBE0-D3(BJ)": 10.46, "r²SCAN-D4": 10.23, "B2GP-PLYP-D3(BJ)": 10.95, "CCSD(T)": 10.92}, "Hartree–Fock_orbitals_[binding_eV,kinetic_eV,electrons]": [[11.6, 33.1, 2, "moved to the ionisation energy"], [12.3, 48.5, 2], [12.9, 29.9, 2], [14.4, 14.4, 2], [17.5, 46.2, 4], [19.3, 62.2, 2], [20.8, 52.8, 2], [33.7, 59.4, 2], [39.6, 75.0, 2], [310.1, 435.9, 2], [423.7, 601.7, 2], [560.6, 794.4, 2]], "BEB_cross_section_Å²": {"12 eV": 0.137, "15 eV": 0.843, "20 eV": 2.42, "30 eV": 4.93, "50 eV": 6.99, "70 eV": 7.51, "100 eV": 7.4, "200 eV": 5.98, "500 eV": 3.57, "1000 eV": 2.18}, "its_peak": {"eV": 78, "Å²": 7.54}, "BEB_rate_coefficient_for_Maxwellian_electrons_m³_per_s": {"kT = 2 eV": {"value": 1.2e-16, "with_the_methods'_highest_and_lowest_ionisation_energies": [1.1e-16, 1.5e-16]}, "kT = 3 eV": {"value": 1.2e-15, "with_the_methods'_highest_and_lowest_ionisation_energies": [1.1e-15, 1.3e-15]}, "kT = 5 eV": {"value": 8.5e-15, "with_the_methods'_highest_and_lowest_ionisation_energies": [8.3e-15, 9.2e-15]}, "kT = 10 eV": {"value": 4.8e-14, "with_the_methods'_highest_and_lowest_ionisation_energies": [4.8e-14, 5e-14]}}, "on_G₀W₀'s_levels": {"G₀W₀_levels_[binding_eV,kinetic_eV,electrons,make-up]": [[11.1, 40.0, 2, "38% N 2p, 29% H 1s"], [11.6, 51.4, 2, "56% N 2p, 39% O 2p"], [12.3, 26.4, 2, "39% H 1s, 24% Al 3p"], [13.9, 16.6, 2, "52% H 1s, 24% Al 3s"], [15.9, 45.6, 4, "40% O 2p, 38% C 2p"], [17.1, 67.1, 2, "62% O 2p"], [18.7, 47.4, 2, "50% N 2p"], [28.8, 61.0, 2, "46% N 2s, 27% C 2p"], [33.8, 76.2, 2, "55% O 2s"], [283.3, 435.2, 2, "99% C 1s", "DFT's"], [392.3, 601.2, 2, "99% N 1s", "DFT's"], [524.0, 793.7, 2, "100% O 1s", "DFT's"]], "BEB_cross_section_Å²": {"12 eV": 0.113, "15 eV": 0.933, "20 eV": 2.76, "30 eV": 5.45, "50 eV": 7.67, "70 eV": 8.19, "100 eV": 8.04, "200 eV": 6.48, "500 eV": 3.85, "1000 eV": 2.35}, "its_peak": {"eV": 77, "Å²": 8.22}, "BEB_rate_coefficient_for_Maxwellian_electrons_m³_per_s": {"kT = 2 eV": 1.3e-16, "kT = 3 eV": 1.3e-15, "kT = 5 eV": 9.5e-15, "kT = 10 eV": 5.4e-14}, "agreement": "Its first level, at 11.08 eV, is 3% above ωB97M-V's vertical ionisation energy. Its peak is 9% above that on Hartree–Fock's levels, and its rate at kT = 3 eV is 10% above theirs."}, "in_ωB97M-V": {"dipole_moment_D": 2.16, "mean_polarisability_Å³": 7.27}, "atoms_in_ωB97X-D3(BJ)_Å": "Al 0.000 0.000 0.000; H -0.662 0.785 -1.191; H 1.507 -0.445 0.050; O -2.383 -0.965 3.242; C -1.713 -0.692 2.325; N -1.026 -0.413 1.386", "run_times": ["ωB97X-D3(BJ) relaxations of a neutral species, with its vibrations, and its single points in four functionals and with spin–orbit coupling, and its ions at that structure, its Hartree–Fock orbitals and its dipole in small fields, in PySCF (6 atoms): 197 s on 4 vCPUs (Intel Xeon).", "ωB97X-D3(BJ) single points of a neutral and its cation, with the neutral's Hartree–Fock orbitals and G0W0 levels, in PySCF (6 atoms): 21 s on 4 vCPUs (AMD EPYC)."]}